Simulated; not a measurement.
{"formula": "LiPrSn", "space_group": "P6_3mc", "property": "Mössbauer parameters", "of": {"nucleus": "119Sn"}, "method": {"name": "r²SCAN", "program": "our DFT code", "known_error": "In our tests its isomer shifts missed 27 measured ones by 0.12 mm/s on average, and its splittings were typically a quarter off, and too large for tin(II)."}, "notes": ["The parameters are for atoms at rest. Velocities are for the γ ray of 23.87 keV. The splitting has the sign of eQVzz, for the excited level's tabulated quadrupole moment Q of −132 mb (Stone, IAEA, INDC(NDS)-0833, 2021). A site's number counts its element's sites in the structure's order.", "The isomer shift is against CaSnO₃ or SnO₂, from the density at the nucleus by a straight line that is fitted to the measured shifts of 27 sites. How well it ranks similar crystals hasn't been tested. Any hyperfine field from the 4f moments of Pr is left out.", "Spin–orbit coupling is left out, which can move the gradients at and beside Sn. In our tests it moved some heavy elements' by next to nothing, and Bi's in Bi₂Se₃ by over half.", "The remaining notes are on the crystal's structure and ground state.", "Pr is calculated as trivalent, with its 4f electrons held in the core, so their moment and levels are left out. Its PAW file is pslibrary's, regenerated with an added f projector that was set by agreement with VASP.", "The ground state's values with spin–orbit coupling are our DFT code's without it, plus the changes that VASP finds in r²SCAN, since our DFT code can't add it with our PAW files that hold 4f electrons in the core."], "caution": "The crystal's structure or ground state is in some doubt; see the notes after the results.", "structure": {"cell": {"a": 9.56, "c": 7.826}, "sites": [["Li", "2b", "1/3", "2/3", 0], ["Li", "6c", 0.1667, 0.8333, 0.3947], ["Pr", "2a", 0, 0, 0.1788], ["Pr", "6c", 0.4898, 0.5102, 0.6837], ["Sn", "2b", "1/3", "2/3", 0.4157], ["Sn", "6c", 0.1667, 0.8333, 0.9476]], "relaxed_in": "r²SCAN", "starting_structure": "a calculated one from the Materials Project"}, "values": {"sites": {"Sn1": {"isomer_shift_mm_per_s": 1.79, "quadrupole_splitting_mm_per_s": -0.32, "Vzz_1e21_V_per_m2": 3.89, "asymmetry": 0, "Vzz_axis": "along c"}, "Sn2": {"isomer_shift_mm_per_s": 1.81, "quadrupole_splitting_mm_per_s": -0.47, "Vzz_1e21_V_per_m2": 5.65, "asymmetry": 0.1, "Vzz_axis": "at 64° to its shortest bond (to Li)"}}, "mean_isomer_shift_mm_per_s": 1.81}, "ground_state": {"method": "r²SCAN", "program": "our DFT code", "energy_above_hull_meV_per_atom": 0, "magnetic_order_without_4f_moments": "none"}, "notes_on_the_results": {"notes": ["By Löwdin's projections, Sn1's valence shell holds 1.42 s and 3.59 p electrons, of which the p orbital along the axis of Vzz holds 1.18 electrons, and the two across it 1.20 each on average; Sn2's valence shell holds 1.42 s and 3.55 p electrons, of which the p orbital along the axis of Vzz holds 1.16 electrons, and the two across it 1.20 each on average. These counts move charge from anions to cations, so they compare only between sites with like neighbours, and to about 0.03 electron. In our tests an imbalance of under 0.2 electron followed the gradient poorly. In a few test crystals an s electron was worth about +3.6 mm/s of shift, and a p electron −0.4.", "The remaining notes are on the crystal's structure and ground state.", "Only estimates put some other structures of this formula higher, so one may still be lower. They rest partly on a stored DFT result in VASP's r²SCAN, shifted by a fit to the scale of our DFT code's r²SCAN, and partly on a structure that a learned potential relaxed, and DFT didn't.", "The ground state's bands, in r²SCAN, touch or overlap only slightly, and that functional can close a real gap."]}, "run_times": {"this_property": ["Our DFT code, r²SCAN single point with electric field gradients, 2 runs (24 atoms): 22 s (189 k-points) and 34 s (392 k-points) on 16 vCPUs (AMD EPYC).", "Our DFT code, r²SCAN single point (24 atoms, 189 k-points): 44 s on 16 vCPUs (AMD EPYC).", "Together these used 27 vCPU-minutes."]}}